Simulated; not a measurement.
{"formula": "K4Ru2OCl10", "space_group": "I4/mmm", "property": "Bader charges", "method": {"name": "r²SCAN+rVV10, with Bader's analysis of the density", "program": "our DFT code", "known_error": "In our tests on over 100 crystals, our DFT code's and VASP's mean charges of an element differed by 0.01 e in the median, and by about 0.3 e at most, in perchlorates, where our DFT code's match a calculation with all the electrons."}, "notes": ["Sites are numbered by element in the order of the structure's list, and are given only where an element's atoms differ by 0.05 e or more.", "A Bader charge is not an oxidation state: in a salt it's usually smaller, and in an alloy it also counts how the atoms share the space.", "Our own script averages the atoms' charges, and gives any maximum of the density on a bond between two like atoms of a non-metal or metalloid to those atoms."], "caution": "The crystal's structure or ground state is in some doubt; see the notes after the results.", "values": {"mean_charges_e": {"K": 0.87, "Ru": 1.48, "O": -0.75, "Cl": -0.57}, "charges_of_unlike_sites_e": {"Cl1": -0.52, "Cl2": -0.58}, "mean_basin_volumes_Å3": {"K": 20.4, "Ru": 12.2, "O": 11.9, "Cl": 29.0}}, "structure": {"cell": {"a": 7.055, "c": 16.827}, "sites": [["K", "4c", 0, 0.5, 0], ["K", "4d", 0, 0.5, 0.25], ["Ru", "4e", 0, 0, 0.1059], ["O", "2a", 0, 0, 0], ["Cl", "4e", 0, 0, 0.2436], ["Cl", "16m", 0.2381, 0.2381, 0.114]], "relaxed_in": "r²SCAN+rVV10", "starting_structure": "a calculated one from the Materials Project"}, "ground_state": {"method": "r²SCAN+rVV10", "program": "our DFT code", "energy_above_hull_meV_per_atom": 0, "magnetic_order": "none"}, "notes_on_the_results": {"notes": ["The basins leave out 3% of the cell, where the density is under 0.001 electrons per bohr³.", "The remaining notes are on the crystal's structure and ground state.", "At its size, the gap in r²SCAN+rVV10 is typically 20 to 40% too narrow, by our tests, and can be under half the real one."]}, "run_times": {"this_property": ["Our DFT code, r²SCAN+rVV10 single point with Bader charges (17 atoms, 147 k-points): 13 s on 16 vCPUs (AMD EPYC)."]}}